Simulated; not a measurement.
{"formula": "BaSeO3", "space_group": "P2_1/c", "property": "orbital make-up of the electronic states", "method": {"name": "r²SCAN, with Löwdin's projections of the states", "program": "our DFT code", "known_error": "In our tests on 61 crystals, our DFT code and VASP agreed within 0.05 eV on a centre and 1 point on a share nine times in ten, but another choice of orbitals often changes a share by 10 to 60% of itself, and typically moves a centre by 0.1 eV, or by 0.3 for an early metal's d and 0.7 for a metal's p."}, "notes": ["Our DFT code projects the states on free atoms' orbitals, made orthogonal by Löwdin's method, and our own script averages over energy, so counts and shares are approximate.", "A shell's centre is the mean energy of the middle 80% of its filled states, over all its element's atoms, and its marks are the means around their 10% and 90% points. Its count includes its share of the bonds, so a formally empty shell has one too.", "What a shell has below the lowest energy that is counted, as in the 2s bands of N, O and F, is left out, so its count can be short.", "Energies are from the valence-band top, and states are counted down to −12 eV, or −17 for Ba 5p. A shell may have gaps between its marks, so its centre is a mean and needn't be a level. Weight in a distant band can pull a mark far out, and the centre too.", "The shares of the highest filled and the lowest empty state are means over any states that are degenerate with them. Those within 0.3 eV can differ, since a flatter band nearby can outweigh that state.", "The rest of the states lies in shells that aren't named, such as most elements' outer s, or in no orbital, as between the atoms. Most metals' empty p shells aren't projected on, so their neighbours' counts and shares take in part of that weight.", "The empty d shell of Ba is projected on for the shares, and not for the counts.", "The d shell of Ba is wide enough to take in part of the neighbours' states, so its weight in the filled states can be too high.", "These states are calculated without spin–orbit coupling, which would split Ba 5p and Se 4p.", "The remaining notes are on the crystal's structure and ground state.", "The gap in r²SCAN is typically 20 to 30% too narrow, by our tests."], "caution": "The crystal's structure or ground state is in some doubt; see the notes after the results.", "structure": {"cell": {"a": 6.989, "b": 7.444, "c": 8.956, "beta": 128.08}, "sites": [["Ba", "4e", 0.1488, 0.146, 0.3723], ["Se", "4e", 0.3501, 0.6696, 0.6099], ["O", "4e", 0.1092, 0.6834, 0.9907], ["O", "4e", 0.2275, 0.0093, 0.9633], ["O", "4e", 0.3667, 0.6092, 0.8002]], "relaxed_in": "r²SCAN", "starting_structure": "a calculated one from the Alexandria database"}, "values": {"filled_shells": {"Ba 5p": {"electrons_per_atom": 5.9, "centre_eV": -10.43, "lower_mark_eV": -11.0, "upper_mark_eV": -8.9}, "Se 4p": {"electrons_per_atom": 2.2, "centre_eV": -4.51, "lower_mark_eV": -6.1, "upper_mark_eV": -1.4}, "O 2p": {"electrons_per_atom": 5.0, "centre_eV": -2.19, "lower_mark_eV": -5.8, "upper_mark_eV": -0.6}}, "shares_within_0.3_eV_of_the_valence_band_top_percent": {"O 2p": 74, "Se 4p": 11, "Ba 5d": 4, "the rest": 11}, "shares_within_0.3_eV_of_the_conduction_band_bottom_percent": {"Se 4p": 30, "Ba 5d": 29, "O 2p": 15, "the rest": 26}, "shares_of_the_highest_filled_state_percent": {"O 2p": 75, "Se 4p": 10, "Ba 5d": 3, "the rest": 12}, "shares_of_the_lowest_empty_state_percent": {"Ba 5d": 33, "Se 4p": 23, "O 2p": 12, "the rest": 32}}, "ground_state": {"method": "r²SCAN", "program": "our DFT code", "energy_above_hull_meV_per_atom": 40, "magnetic_order": "none"}, "notes_on_the_results": {"notes": ["The highest energy at which Ba 5p holds most of the states is −10.26 eV, and the next band begins 0.15 eV above that.", "The remaining notes are on the crystal's structure and ground state.", "The crystal lies 40 meV per atom above another structure of this formula, one from the Materials Project in space group P2_1/m."]}, "run_times": {"this_property": ["Our DFT code, r²SCAN single point with density of states, 2 runs (20 atoms, 4×4×4 k-mesh, 8×8×8 k-mesh for the density of states): 46 to 58 s each on 16 vCPUs (AMD EPYC).", "Of these, the runs added for the analysis of the shells (methods run: r²SCAN) used 12 vCPU-minutes.", "Of these, the runs added for the analysis of the band edges (methods run: r²SCAN) used 15 vCPU-minutes.", "A calculation may also rest on runs that weren't added for it."]}}